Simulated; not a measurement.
{"formula": "Ca6Co(CN2)2N3", "space_group": "P2_12_12", "property": "dielectric response", "method": {"name": "r²SCAN finite displacements for the vibrations and the Born charges, by forces and Berry phases, and PBEsol+U (U = 3.32 eV on Co) perturbation theory for the electronic permittivity, at 0 K, in its magnetic order", "program": "dft", "known_error": "In our tests on magnetic insulators, nearly all with a U, PBEsol's electronic permittivity on its own structures was typically 17% above the measured one (17 crystals, whose mean errors ran from 5 to 40%), and in CrN, where it stood in as it does here, both permittivities were about 35% above those of one measured film."}, "notes": ["The indices and the reflectance, at normal incidence, hold well below the gap and above the vibrations, and the polarisability is by Clausius and Mossotti's relation. A single permittivity is a mean over directions, and the single index and the reflectance follow from the mean electronic permittivity. The principal indices are listed lowest first, and the birefringence is their spread.", "Tensors have x along a and y in the plane of a and b, and a Born tensor is that of the atom at its site's listed position, with a row for each direction of the field. An element's sites are numbered in the structure's order.", "The listed frequencies are harmonic, at Γ and transverse, with each degenerate set given once. Stability away from Γ wasn't calculated.", "The static permittivity is for a cell that keeps its shape, so it leaves out any part from a piezoelectric strain.", "The remaining notes are on the crystal's structure and ground state.", "r²SCAN can choose the wrong magnetic order, or give one to a crystal that really has none."], "caution": "Some of these results are doubtful; see the notes after them.", "values": {"static_permittivity": 14.1, "electronic_permittivity": 5.36, "ionic_permittivity": 8.72, "refractive_index": 2.31, "principal_refractive_indices": [2.163, 2.386, 2.388], "birefringence": 0.225, "reflectance_below_the_gap": 0.157, "electronic_polarisability_Å3_per_formula_unit": 33.2, "static_permittivity_tensor": [[15.1, 0, 0], [0, 11.5, 0], [0, 0, 15.6]], "electronic_permittivity_tensor": [[5.69, 0, 0], [0, 4.68, 0], [0, 0, 5.7]], "born_charges_e": [{"site": "Ca1", "mean": 2.52, "tensor": [[2.81, -0.15, 0.02], [0.19, 2.4, 0], [0.16, 0.03, 2.33]]}, {"site": "Ca2", "mean": 2.27, "tensor": [[1.76, -0.17, 0.07], [-0.28, 2.52, -0.11], [0.22, 0.17, 2.52]]}, {"site": "Ca3", "mean": 2.26, "tensor": [[2.61, -0.31, -0.08], [-0.29, 1.86, 0.08], [0.1, 0, 2.32]]}, {"site": "Co", "mean": -0.65, "tensor": [[1.25, -1.57, 0], [-1.15, -0.98, 0], [0, 0, -2.24]]}, {"site": "C", "mean": 1.05, "tensor": [[2.25, -1.22, -1.35], [-1.16, 0.39, 0.74], [-1.11, 0.67, 0.52]]}, {"site": "N1", "mean": -3.26, "tensor": [[-4.1, 0.18, 0], [-0.06, -2.42, 0], [0, 0, -3.26]]}, {"site": "N2", "mean": -1.94, "tensor": [[-2.41, 0.44, 0.73], [0.23, -1.97, -0.37], [0.48, -0.22, -1.44]]}, {"site": "N3", "mean": -2.27, "tensor": [[-3.11, 0.6, 0.04], [0.57, -1.64, 0.08], [-0.11, -0.01, -2.07]]}, {"site": "N4", "mean": -1.93, "tensor": [[-2.5, -0.43, 0.65], [-0.53, -1.86, 0.4], [0.53, 0.33, -1.44]]}], "infrared_active_frequencies_cm-1": [68, 93, 96, 96, 114, 116, 117, 125, 144, 144, 147, 152, 162, 165, 170, 171, 173, 174, 178, 180, 184, 191, 204, 209, 210, 210, 222, 231, 235, 238, 241, 244, 251, 259, 261, 263, 267, 280, 280, 285, 287, 288, 310, 312, 313, 315, 356, 380, 408, 409, 421, 432, 447, 472, 498, 652, 654, 654, 655, 656, 658, 684, 684, 686, 1297, 1297, 1298, 2035, 2073, 2088], "permittivity_that_each_adds": [0.01, 0.05, 0.64, 0.17, 0.02, 0.0, 0.01, 0.04, 0.02, 0.2, 0.54, 0.12, 0.01, 0.19, 0.02, 0.15, 0.11, 0.0, 0.2, 0.0, 0.0, 0.08, 0.17, 0.81, 0.45, 0.42, 0.0, 0.4, 0.46, 0.0, 0.01, 0.0, 0.01, 0.13, 0.3, 0.01, 0.09, 0.0, 0.0, 0.04, 0.14, 0.31, 0.53, 0.03, 0.21, 0.0, 0.12, 0.11, 0.08, 0.34, 0.07, 0.41, 0.08, 0.08, 0.06, 0.03, 0.0, 0.08, 0.01, 0.04, 0.02, 0.0, 0.0, 0.0, 0.0, 0.0, 0.0, 0.05, 0.01, 0.01], "other_optical_frequencies_cm-1": [36, 101, 127, 135, 145, 168, 189, 194, 210, 224, 237, 256, 272, 309, 312, 318, 363, 443, 647, 656, 685, 1298, 2035], "highest_polar_longitudinal_frequency_cm-1": 2093}, "structure": {"cell": {"a": 9.373, "b": 13.94, "c": 3.589}, "sites": [["Ca", "4c", 0.0643, 0.3898, 0.4115], ["Ca", "4c", 0.1018, 0.8379, 0.0421], ["Ca", "4c", 0.2389, 0.5513, 0.9114], ["Co", "2a", 0, 0, 0.5593], ["C", "4c", 0.2112, 0.2175, 0.7186], ["N", "2b", 0, 0.5, 0.9116], ["N", "4c", 0.1136, 0.2571, 0.8879], ["N", "4c", 0.1725, 0.9408, 0.562], ["N", "4c", 0.1817, 0.6822, 0.4247]], "relaxed_in": "r²SCAN", "starting_structure": "a guess, made by putting other elements into another crystal's structure, and relaxing or resizing it with learned potentials"}, "ground_state": {"method": "r²SCAN", "program": "dft", "energy_above_hull_meV_per_atom": 0, "magnetic_order": "antiferromagnetic"}, "notes_on_the_results": {"notes": ["Perturbation theory here doesn't take r²SCAN with spin, so the electronic permittivity is PBEsol+U's, on the same structure. HSE06 gave no electronic permittivity. One of its runs stopped before its end. So PBEsol stood in for HSE06, with a U of 3.32 eV on Co. In our tests PBEsol+U's value was 8 to 34% above HSE06's in seven magnets, and 81% in one with a narrow gap, so it doesn't compare well with another crystal's in HSE06.", "Of the 8.72 that the ions add to the mean permittivity, 0.81 comes from the vibration at 209 cm⁻¹ (kinetic energy 33% Ca, 32% Co and 26% N). The lowest vibration that adds 0.1 or more is at 96 cm⁻¹ (54% Ca and 34% N), and adds 0.64. The polar vibrations' mean frequency, weighted by what each adds and taken over inverse squares, is 186 cm⁻¹.", "The lowest optical vibration's kinetic energy is 62% Ca, 18% N and 17% Co, and the highest one's 69% C and 31% N.", "With so narrow a gap the electronic permittivity can be far off.", "For comparison, the crystal was relaxed again and calculated wholly in PBEsol, with a U of 3.32 eV on Co. Its volume there is 2.3% smaller. Its gap on the k-mesh is then 1.74 eV. That gives a mean electronic permittivity of 5.45 and a static one of 14.7, with the lowest vibration at 36 cm⁻¹. That relaxation, and any run in PBEsol with phonons or Berry phases, count in this record's times, but not in its values.", "The remaining notes are on the crystal's structure and ground state.", "Without a U, the gap in r²SCAN of a compound with moments on an open d shell can be several times too narrow."]}, "run_times": {"this_property": ["r²SCAN finite-difference Γ-point phonons with their ground state (64 atoms, 36 k-points, spin-polarised): 56 min on 16 vCPUs (AMD EPYC).", "r²SCAN single point with Berry-phase polarisation, 49 runs (64 atoms, 72 k-points, spin-polarised): 91 s to 15 min each on 16 vCPUs, summing to 5.0 h.", "HSE06 single point (64 atoms, 12 k-points, spin-polarised): 4.5 min on 16 vCPUs (AMD EPYC).", "HSE06 DFPT permittivity and Born charges with their ground state, unfinished (64 atoms, 12 k-points, spin-polarised): 10 h on 32 vCPUs (AMD EPYC).", "PBEsol+U single point, 4 runs (64 atoms, spin-polarised): from 20 s (12 k-points) to 2.3 min (48 k-points) on 16 vCPUs, summing to 4.4 min.", "PBEsol+U search for the lowest filling of the orbitals (64 atoms, 4 k-points, spin-polarised, light settings): 1.7 min on 16 vCPUs (AMD EPYC).", "PBEsol+U single point with band energies, 4 runs (64 atoms, 48 k-points, spin-polarised): from 56 s (bands at 5 k-points) to 9.1 min (bands at 50 k-points) on 16 vCPUs, summing to 14 min.", "PBEsol+U DFPT permittivity and Born charges with their ground state (64 atoms, 16 k-points, further k-points of its own for the field's response, spin-polarised): 18 min on 16 vCPUs (Intel Xeon).", "PBEsol+U relaxation (64 atoms, 12 k-points, spin-polarised, 8 steps): 70 s on 16 vCPUs (AMD EPYC).", "PBEsol+U DFPT Γ-point phonons, permittivity and Born charges with their ground state (64 atoms, 16 k-points, 256-point k-mesh for the field's response in a reduced basis, spin-polarised): 5.0 h on 32 vCPUs (Intel Xeon).", "Together these used 588 vCPU-hours."]}}